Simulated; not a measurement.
{"formula": "Co4Sb3As", "space_group": "Pmm2", "property": "altermagnetism and spin splitting", "method": {"name": "r²SCAN", "program": "dft", "known_error": "Its classing of a given order agreed with a second analysis for all 137 antiferromagnets in our tests, so it is as sure as the calculated order and structure."}, "notes": ["The values leave out spin–orbit coupling.", "The remaining notes are on the crystal's structure and ground state.", "r²SCAN puts the magnetic metals Cr, Fe and Co too low in energy beside many of their compounds, so one that has been made can seem unstable, most of all where that element is among its competing phases.", "r²SCAN can give a metal moments that are too large, or that the real one lacks, and can choose the wrong order."], "caution": "Some of these results are doubtful; see the notes after them.", "structure": {"cell": {"a": 3.805, "b": 5.131, "c": 6.545}, "sites": [["Co", "2g", 0, 0.2599, 0], ["Co", "2h", 0.5, 0.2546, 0.477], ["Sb", "1a", 0, 0, 0.3252], ["Sb", "1b", 0, 0.5, 0.6538], ["Sb", "1c", 0.5, 0, 0.8219], ["As", "1d", 0.5, 0.5, 0.1589]], "relaxed_in": "r²SCAN", "starting_structure": "a calculated one from the Open Quantum Materials Database"}, "values": {"is_altermagnet": false, "largest_spin_moment_within_a_sphere_μB": 0.97, "best_other_order_less_best_altermagnet_meV_per_magnetic_atom": -3.5}, "ground_state": {"method": "r²SCAN", "program": "dft", "energy_above_hull_meV_per_atom": 93, "magnetic_order": "antiferromagnetic"}, "notes_on_the_results": {"notes": ["In the calculated order, spins are opposed in all of the Co1–Co1 pairs at 2.46 Å and in all at 2.67 Å. An element's sites are numbered as they come in the structure. The real crystal's pattern can be another.", "It isn't an altermagnet, since a translation takes one spin's atoms to the other's, which makes the two spins' bands the same at every k-point. Of the orders that were searched, the best altermagnet lies within 4 meV per magnetic atom of it, which is too close to rank. That compares the best order of each sort on the structure and k-points of the search's rougher runs, and so leaves out what each gains by relaxing."]}}